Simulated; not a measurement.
{"material": "amorphous Si₇₆H₂₄ at 2.329 g/cm³", "nominal_atomic_percent": {"H": 24.0, "Si": 76.0}, "how_its_cells_were_made": "Learned potentials (NEPs) cooled 6 melts of about 118 atoms (starting temperature 1800 to 2100 K) at 4.3 to 270 K/ps, at the stated density. Of several coolings of each, the amorphous one of lowest energy was annealed by the learned potential PET-MAD. The amorphous ones were 4 from NEP89 and 2 from the NEP fitted to PBEsol. VASP, in r²SCAN+rVV10 without spin, then relaxed each glass's atoms at 0 K. Springs hindered gas molecules from forming while it was hot. The density is an input. So fast a quench leaves far more dangling bonds than a real film has, and the composition may really crystallise or unmix.", "cell": "Number 3 of 6. One cell's values scatter about the glass's.", "atoms_in_the_cell": {"H": 28, "Si": 89}, "structure": {"method": "A learned potential's quench, last relaxed in r²SCAN+rVV10 by our DFT code.", "cubic_cell_side_angstrom": 12.17, "positions_angstrom": {"H": [[7.02, 2.22, 1.68], [10.37, 9.11, 0.23], [1.79, 6.32, 7.75], [10.47, 2.11, 9.18], [10.64, 7.22, 5.35], [9.64, 4.59, 1.71], [7.42, 3.82, 4.82], [5.8, 7.08, 0.27], [3.48, 3.87, 2.52], [7.09, 0.21, 5.48], [10.48, 4.5, 8.76], [4.88, 11.1, 4.53], [3.41, 5.02, 8.41], [11.68, 10.63, 3.25], [7.62, 4.43, 1.55], [4.83, 6.82, 7.82], [11.25, 5.03, 5.52], [3.03, 8.0, 8.69], [10.97, 3.02, 1.57], [8.54, 5.6, 0.35], [2.52, 1.74, 2.34], [9.17, 11.75, 0.96], [0.83, 0.04, 5.95], [1.52, 8.03, 6.99], [11.71, 7.0, 7.12], [8.69, 2.94, 2.53], [8.98, 10.53, 2.89], [8.01, 0.17, 7.3]], "Si": [[9.01, 8.63, 0.62], [1.1, 6.37, 0.81], [10.18, 5.53, 2.8], [7.87, 0.37, 8.79], [11.01, 1.36, 11.83], [6.04, 3.84, 4.24], [2.16, 1.81, 9.05], [8.99, 2.36, 9.19], [3.43, 8.44, 5.36], [1.09, 3.61, 10.15], [7.67, 9.99, 11.45], [5.97, 3.26, 8.24], [2.75, 5.26, 10.04], [0.54, 5.9, 7.05], [7.09, 7.02, 3.3], [5.66, 9.72, 8.05], [11.96, 10.54, 0.21], [4.07, 8.09, 7.62], [5.24, 9.66, 4.61], [3.1, 11.25, 2.01], [0.2, 8.33, 10.38], [2.32, 11.95, 4.09], [9.57, 9.22, 8.1], [3.95, 9.0, 11.44], [1.25, 5.32, 4.84], [4.53, 11.74, 7.5], [0.3, 5.19, 2.7], [3.22, 6.82, 2.03], [7.52, 10.81, 2.68], [10.7, 0.47, 3.61], [7.11, 0.47, 4.0], [6.78, 1.8, 0.28], [1.28, 9.49, 7.1], [8.57, 5.7, 6.68], [9.03, 10.77, 9.75], [9.17, 6.97, 8.53], [6.88, 9.17, 6.15], [8.79, 6.72, 11.59], [9.87, 4.79, 5.0], [3.85, 0.75, 5.59], [11.83, 5.0, 11.51], [10.28, 8.43, 4.58], [4.97, 5.46, 5.48], [6.03, 9.01, 2.6], [5.18, 1.73, 3.94], [10.16, 3.48, 0.06], [1.17, 3.04, 5.26], [6.47, 4.6, 10.1], [10.76, 6.66, 10.29], [6.49, 5.02, 2.31], [6.04, 8.83, 10.21], [6.9, 11.68, 0.61], [8.09, 3.24, 11.15], [3.81, 2.44, 2.19], [4.14, 4.19, 7.22], [1.67, 9.89, 4.89], [11.84, 4.1, 8.27], [10.59, 12.02, 1.37], [0.44, 8.57, 1.28], [9.09, 9.88, 5.94], [11.11, 11.61, 10.48], [1.08, 2.0, 12.05], [11.51, 2.58, 6.58], [8.9, 1.89, 3.55], [11.78, 9.5, 8.58], [4.99, 10.4, 1.0], [0.39, 2.94, 1.92], [5.65, 1.05, 8.89], [11.82, 0.33, 6.83], [6.83, 6.87, 5.65], [9.35, 2.51, 5.69], [7.23, 6.81, 9.86], [2.5, 10.96, 8.42], [12.14, 9.22, 3.5], [4.53, 2.33, 12.16], [4.99, 5.96, 0.86], [3.23, 6.39, 4.31], [1.71, 11.87, 0.23], [0.58, 0.03, 8.89], [4.51, 4.5, 11.32], [0.66, 1.43, 3.67], [2.27, 7.36, 10.86], [2.7, 9.0, 1.47], [3.03, 10.97, 10.69], [3.94, 0.94, 10.42], [2.75, 2.39, 6.82], [9.21, 7.62, 2.7], [8.08, 3.51, 7.37], [9.81, 12.08, 5.74]]}}, "density": {"method": "It's an input.", "g_per_cm3": 2.33}, "pressure": {"method": "The static pressure at that density, in r²SCAN+rVV10 by our DFT code.", "known_error": "It was within 1.5 GPa of VASP's in 19 films. It depends on the quench, and isn't a prediction of a deposited film's stress.", "gpa": 5.2}, "thermal_conductivity": {"method": "Calculated by the harmonic theory of Allen and Feldman, in r²SCAN+rVV10 without spin, by our plane-wave PAW DFT code. That relaxed the cell's atoms again at its volume, to 0.003 eV/Å, and found its force constants by perturbation theory, at 500 eV and the k-point (¼, ¼, ¼). They were interpolated to 4×4×4 wavevectors. The long-ranged forces of the Born charges are left out in this cell, where the filled and empty levels at that k-point, which may be a defect's, lie within 0.5 eV, and the levels there are smeared by 0.05 eV. A mode's diffusivity sums its couplings to the others by the heat flux, and we gave that sum's delta function a Gaussian's standard deviation of 1.2 meV, which is four spacings of the lower half of the modes. The modes have Bose–Einstein statistics, and the structure is frozen at every temperature. Anharmonicity, the long free paths of sound waves, any electrons' heat and a film's interfaces are left out.", "known_error": "It failed its check, and can read far too low. For 17 films of silicon nitride, silicon and carbon at room temperature, it gave a median 0.7 of the measured value, and 0.4 to 1.0 for eight in ten. It told them apart no better than one constant does. Hydrogenated silicon came out at a third of the measured value, and a bulk diamond-like carbon at under a tenth. Three carbon films read 0.8 to 1.5 at room temperature, and 0.4 to 0.9 at 100 K.", "cautions": ["Some of these results are doubtful; see the notes after them."], "at_300_k_w_per_m_k": 0.669, "along_x_y_and_z_at_300_k_w_per_m_k": [0.617, 0.736, 0.655], "by_temperature_w_per_m_k": {"100 K": 0.413, "150 K": 0.528, "200 K": 0.598, "250 K": 0.641, "300 K": 0.669, "400 K": 0.701, "500 K": 0.718, "600 K": 0.727}, "notes_on_the_results": {"cautions": ["In this cell, some interpolated modes away from Γ are imaginary, and are left out.", "In this cell, halving or doubling the Gaussian changes the value at 300 K by 12%.", "In this cell, halving or doubling the Gaussian changes the value at 100 K by 19%."]}}, "run_times": ["r²SCAN+rVV10 relaxation, perturbation theory and Allen–Feldman sums in our DFT code (117 atoms): 1,664 s on 16 vCPUs (Intel Xeon)."]}